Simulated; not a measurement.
{"formula": "SiO2", "space_group": "Ima2", "property": "Bader charges", "method": {"name": "r²SCAN, with Bader's analysis of the density", "program": "our DFT code", "known_error": "In our tests on over 100 crystals, our DFT code's and VASP's mean charges of an element differed by 0.01 e in the median, and by about 0.3 e at most, in perchlorates, where our DFT code's match a calculation with all the electrons."}, "notes": ["A Bader charge is not an oxidation state: in a salt it's usually smaller, and in an alloy it also counts how the atoms share the space.", "Our own script averages the atoms' charges, and gives any maximum of the density on a bond between two like atoms of a non-metal or metalloid to those atoms.", "The remaining notes are on the crystal's structure and ground state.", "The gap in r²SCAN is typically 20 to 30% too narrow, by our tests."], "caution": "The crystal's structure or ground state is in some doubt; see the notes after the results.", "values": {"mean_charges_e": {"Si": 3.37, "O": -1.68}, "mean_basin_volumes_Å3": {"Si": 2.7, "O": 18.5}}, "structure": {"cell": {"a": 9.828, "b": 8.548, "c": 5.101}, "sites": [["Si", "8c", 0.0918, 0.1503, 0], ["O", "4a", 0, 0, 0.0624], ["O", "4b", 0.25, 0.1011, 0.0232], ["O", "8c", 0.0583, 0.213, 0.7089]], "relaxed_in": "r²SCAN", "starting_structure": "a calculated one from the Alexandria database"}, "ground_state": {"method": "r²SCAN", "program": "our DFT code", "energy_above_hull_meV_per_atom": 17, "magnetic_order": "none"}, "notes_on_the_results": {"notes": ["The basins leave out 26% of the cell, where the density is under 0.001 electrons per bohr³.", "The remaining notes are on the crystal's structure and ground state.", "The crystal lies 17 meV per atom above another structure of this formula, a measured one (COD 9005017) in space group P3_221."]}, "run_times": {"this_property": ["Our DFT code, r²SCAN single point with Bader charges (12 atoms, 180 k-points): 33 s on 4 vCPUs (Intel Xeon)."]}}